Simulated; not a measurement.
{"formula": "La4AuGa12", "space_group": "Im-3m", "property": "plasma frequency and Fermi velocity", "method": {"name": "r²SCAN", "program": "The DFT code and BoltzTraP2 26.3.1", "known_error": "In our tests on 28 metals, its plasma frequencies missed the measured ones by 13% in the median and were mostly too high, most of all in the magnets Fe and FeSn, at 1.7 and 2.6 times the measured."}, "notes": ["BoltzTraP2 interpolated the bands from 413 irreducible k-points. The sums over the Fermi surface are at 300 K, without spin–orbit coupling. The plasma frequency is Drude's, unscreened. All electrons are taken to have one mean free path λ, which isn't calculated. Correlations that make electrons heavier are left out."], "values": {"plasma_frequency_eV": 3.92, "rms_fermi_velocity_1e5_m_per_s": 6.12, "resistivity_times_mean_free_path_1e-16_ohm_m2": 21.3}, "structure": {"cell": {"a": 8.927}, "sites": [["La", "8c", 0.25, 0.25, 0.25], ["Au", "2a", 0, 0, 0], ["Ga", "12d", 0.25, 0, 0.5], ["Ga", "12e", 0.309, 0, 0]], "relaxed_in": "r²SCAN", "starting_structure": "a calculated one from the Alexandria database"}, "ground_state": {"method": "r²SCAN", "program": "dft", "energy_above_hull_meV_per_atom": 95, "magnetic_order": "none"}, "notes_on_the_results": {"notes": ["On their own k-mesh, these sums have 0.33 states per eV and atom at the Fermi level."]}, "run_times": {"this_property": ["r²SCAN single point with band energies (17 atoms, 5×5×5 k-mesh, bands at 16 k-points): 26 s on 4 vCPUs (Intel Xeon).", "r²SCAN single point with band energies, 8 runs (17 atoms, 5×5×5 k-mesh): from 8 s (bands at 35 k-points) to 94 s (bands at 320 k-points) on 16 vCPUs, summing to 6.0 min.", "BoltzTraP2, band interpolation and Boltzmann transport, 5 runs (17 atoms, 7 bands): from 4 s (16 irreducible k-points) to 6 s (413 irreducible k-points) on 4 vCPUs (AMD EPYC), summing to 24 s.", "Together these used 99 vCPU-minutes."]}}